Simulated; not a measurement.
{"formula": "Ca5Sn2N6", "space_group": "C2/m", "property": "electric field gradients and quadrupole couplings", "method": {"name": "r²SCAN", "program": "dft", "known_error": "In our tests on 74 crystals, 83 quadrupole couplings of various elements lay typically 10% from the measured ones, and within 25% four times in five, though small ones can be far off."}, "notes": ["The gradients are for atoms at rest. Vzz is the tensor's principal value of largest size. A coupling is the size of eQVzz/h, for the isotope's tabulated quadrupole moment Q (Stone, IAEA, INDC(NDS)-0833, 2021). A site's number counts its element's sites in the structure's order.", "Spin–orbit coupling is left out, which can move the gradients at and beside Sn. In our tests it moved some heavy elements' by next to nothing, and Bi's in Bi₂Se₃ by over half.", "The remaining notes are on the crystal's structure and ground state.", "The gap in r²SCAN is typically 20 to 30% too narrow, by our tests."], "caution": "Some of these results are doubtful; see the notes after them.", "values": {"sites": {"Ca1": {"Vzz_1e21_V_per_m2": -6.53, "asymmetry": 0.61, "isotope": "43Ca", "quadrupole_coupling_size_MHz": 6.44, "highest_NQR_line_MHz": 1.33}, "Ca2": {"Vzz_1e21_V_per_m2": -5.98, "asymmetry": 0.05, "isotope": "43Ca", "quadrupole_coupling_size_MHz": 5.9, "highest_NQR_line_MHz": 1.26}, "Ca3": {"Vzz_1e21_V_per_m2": 3.13, "asymmetry": 0.03, "isotope": "43Ca", "quadrupole_coupling_size_MHz": 3.09, "highest_NQR_line_MHz": 0.662}, "Ca4": {"Vzz_1e21_V_per_m2": -2.03, "asymmetry": 0.71, "isotope": "43Ca", "quadrupole_coupling_size_MHz": 2.0, "highest_NQR_line_MHz": 0.406}, "Sn1": {"Vzz_1e21_V_per_m2": 15.3, "asymmetry": 0.4}, "Sn2": {"Vzz_1e21_V_per_m2": 13.9, "asymmetry": 0.26}, "N1": {"Vzz_1e21_V_per_m2": 3.48, "asymmetry": 0.98, "isotope": "14N", "quadrupole_coupling_size_MHz": 1.72, "highest_NQR_line_MHz": 1.71}, "N2": {"Vzz_1e21_V_per_m2": 3.63, "asymmetry": 0.75, "Vzz_axis": "at 27° to its shortest bond (to Sn)", "isotope": "14N", "quadrupole_coupling_size_MHz": 1.79, "highest_NQR_line_MHz": 1.68}, "N3": {"Vzz_1e21_V_per_m2": 5.6, "asymmetry": 0.41, "Vzz_axis": "towards a neighbouring Sn", "isotope": "14N", "quadrupole_coupling_size_MHz": 2.77, "highest_NQR_line_MHz": 2.36}, "N4": {"Vzz_1e21_V_per_m2": 4.97, "asymmetry": 0.31, "Vzz_axis": "at 14° to its shortest bond (to Sn)", "isotope": "14N", "quadrupole_coupling_size_MHz": 2.46, "highest_NQR_line_MHz": 2.04}}}, "structure": {"cell": {"a": 6.545, "b": 10.809, "c": 12.191, "beta": 93.76}, "sites": [["Ca", "4g", 0, 0.2343, 0], ["Ca", "4h", 0, 0.2546, 0.5], ["Ca", "4i", 0.0747, 0, 0.7188], ["Ca", "8j", 0.0434, 0.3266, 0.7579], ["Sn", "4i", 0.2938, 0, 0.4392], ["Sn", "4i", 0.3056, 0, 0.9366], ["N", "4i", 0.3784, 0, 0.1056], ["N", "4i", 0.3921, 0, 0.6085], ["N", "8j", 0.1756, 0.1578, 0.3689], ["N", "8j", 0.2113, 0.1627, 0.8634]], "relaxed_in": "r²SCAN", "starting_structure": "a guess, made by putting other elements into another crystal's structure, and relaxing or resizing it with learned potentials"}, "ground_state": {"method": "r²SCAN", "program": "dft", "energy_above_hull_meV_per_atom": 98, "magnetic_order": "none"}, "notes_on_the_results": {"notes": ["By Löwdin's projections, N2's p orbital along the axis of Vzz holds 1.32 electrons, and the two across it 1.51 each on average; N3's p orbital along the axis of Vzz holds 1.28 electrons, and the two across it 1.53 each on average; N4's p orbital along the axis of Vzz holds 1.29 electrons, and the two across it 1.53 each on average. These counts move charge from anions to cations, so they compare only between sites with like neighbours, and to about 0.03 electron. In our tests such counts followed large changes of a gradient, but not always those of about 10%.", "Where the asymmetry is near 1, Vzz's sign and axis say little.", "The remaining notes are on the crystal's structure and ground state.", "Learned potentials relaxed some other structures of this formula and put them higher, and DFT didn't calculate them, so one may still be lower."]}, "run_times": {"this_property": ["r²SCAN single point with electric field gradients (26 atoms, 108 k-points): 13 s on 16 vCPUs (AMD EPYC).", "r²SCAN single point (26 atoms, 108 k-points): 20 s on 16 vCPUs (AMD EPYC).", "Together these used 8.8 vCPU-minutes."]}}